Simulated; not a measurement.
{"formula": "ScZr2Mn", "space_group": "I4/mmm", "property": "plasma frequency and Fermi velocity", "method": {"name": "r²SCAN", "program": "The DFT code and BoltzTraP2 26.3.1", "known_error": "In our tests on 28 metals, its plasma frequencies missed the measured ones by 13% in the median and were mostly too high, most of all in the magnets Fe and FeSn, at 1.7 and 2.6 times the measured."}, "notes": ["BoltzTraP2 interpolated the bands from 752 irreducible k-points. The sums over the Fermi surface are at 300 K, without spin–orbit coupling. The plasma frequency is Drude's, unscreened. All electrons are taken to have one mean free path λ, which isn't calculated. Correlations that make electrons heavier are left out.", "These are the figures of the magnetic order that is given, and can change much with that order.", "The remaining notes are on the crystal's structure and ground state.", "r²SCAN can give a metal moments that are too large, or that the real one lacks, and can choose the wrong order."], "caution": "The crystal's structure or ground state is in some doubt; see the notes after the results.", "structure": {"cell": {"a": 4.384, "c": 8.88}, "sites": [["Sc", "2a", 0, 0, 0], ["Zr", "4d", 0, 0.5, 0.25], ["Mn", "2b", 0, 0, 0.5]], "relaxed_in": "r²SCAN", "starting_structure": "a calculated one from the Alexandria database"}, "values": {"plasma_frequency_eV": 2.37, "rms_fermi_velocity_1e5_m_per_s": 2.12, "resistivity_times_mean_free_path_1e-16_ohm_m2": 21.6, "lowest_plasma_frequency_eV": 2.13, "highest_plasma_frequency_eV": 2.48, "resistivity_times_mean_free_path_along_best_axis_1e-16_ohm_m2": 19.1, "resistivity_times_mean_free_path_along_worst_axis_1e-16_ohm_m2": 28.9}, "ground_state": {"method": "r²SCAN", "program": "dft", "energy_above_hull_meV_per_atom": 103, "magnetic_order": "antiferromagnetic"}, "notes_on_the_results": {"notes": ["The plasma frequency is 2.48 eV in the ab plane and 2.13 along c, with a root mean square of 2.37. On their own k-mesh, these sums have 1.02 states per eV and atom at the Fermi level.", "The resistivity times λ is 19.1 × 10⁻¹⁶ Ω m² in the ab plane and 28.9 along c, with a harmonic mean of 21.6.", "The remaining notes are on the crystal's structure and ground state.", "The crystal's relaxation moved far from the starting structure.", "The crystal's relaxation began in space group Immm with 4 atoms in the primitive cell, and ended within 0.03 Å of the higher symmetry of space group I4/mmm."]}, "run_times": {"this_property": ["r²SCAN single point with band energies, 7 runs (8 atoms, 512 k-points, spin-polarised): from 14 s (bands at 56 k-points) to 27 s (bands at 320 k-points) on 16 vCPUs (AMD EPYC), summing to 2.3 min.", "BoltzTraP2, band interpolation and Boltzmann transport, 4 runs (8 atoms): from 4 s (14 bands, 56 irreducible k-points) to 12 s (16 bands, 752 irreducible k-points) on 4 vCPUs (AMD EPYC), summing to 26 s.", "Together these used 39 vCPU-minutes."]}}